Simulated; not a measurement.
{"material": "amorphous Hf₃₇La₃₇Al₂₆ oxide", "family": "amorphous high-κ oxides", "design": {"base": "Al", "second": "Hf", "second_percent": 37, "third": "La", "third_percent": 37, "fourth": null, "fourth_percent": 0, "nitrogen": 0}, "nominal_atomic_percent": {"Al": 9.68, "Hf": 13.78, "La": 13.78, "O": 62.76}, "method": "One cell of this glass, which learned potentials quenched from the melt and DFT then relaxed. One cell's values scatter about the glass's. Springs kept the hot anions from pairing. So fast a quench leaves more disorder than a real glass has, and the composition may really crystallise or unmix. VASP then calculated the cells in r²SCAN+rVV10 at one k-point, without spin. A cell counts as relaxed if no force is over 0.15 eV/Å. A learned potential proposes how the ions follow a strain or a field, and directions in which it slides are pinned. That can leave one cell's modulus a fifth too high. The moduli are Voigt's averages, an upper bound. Neighbours are counted within 1.32 times the cation's usual distance to its three nearest anions, and their means are over the cations. The mean bond length averages each kind of bond's median. The formation energy is from the elements' crystals and molecules, whose runs had their own cutoff and k-meshes, with no correction. The electrons' responses are plain r²SCAN's. The spectrum is of independent electrons on a finer mesh, with the empty bands raised by HSE06's shift. Tauc's line is fitted where α is 30,000 to 200,000 per cm, and no gap is given where it ends well below the cells' lowest transitions. The index is at 633 nm, from ε∞ in a finite field, with that spectrum's dispersion.", "check_against_measurements": {"summary": "Against measurements on dense films and bulk glasses of oxides and oxynitrides, this method's mean error, and its root-mean-square error in a change, were: density 1% low and 5% (45 cases); Young's modulus 18% low and 21% (29 cases); index 1% high and 3% (34 cases); dielectric constant κ 3% low and 37% (76 cases); Tauc gap 13% low and 23% (31 cases, and 1 with no value). Over amorphous materials of all sorts, they were 1% high and 2% for 50 bond lengths, and 1% high and 13% for 53 coordination numbers. No formation energy or thermal conductivity was compared.", "properties": {"density": {"bar": "met", "least_change_taken_as_resolved": "12%"}, "Young's modulus": {"bar": "missed, with an error in a change of 21% (23% among films), against a bar of 11% and 64% for predicting no change", "least_change_taken_as_resolved": "26%"}, "refractive index": {"bar": "missed, with an error in a change of 4.1% among films, against a bar of 3.5% and 19% for predicting no change", "least_change_taken_as_resolved": "7%"}, "dielectric constant κ": {"bar": "missed, with an error in a change of 37% (45% among films), against a bar of 15% and 90% for predicting no change", "least_change_taken_as_resolved": "57%"}, "Tauc gap": {"bar": "missed, with an error in a change of 23%, against a bar of 9% and 39% for predicting no change", "least_change_taken_as_resolved": "26%"}, "mean bond length": {"bar": "missed, with an error in a change of 2.7% among films, against a bar of 2% and 22% for predicting no change", "least_change_taken_as_resolved": "4%"}, "mean coordination number": {"bar": "missed, with an error in a change of 13% (15% among films), against a bar of 10% and 69% for predicting no change", "least_change_taken_as_resolved": "17%"}}}, "known_limit": "In the comparison with measurements, five of nine films with much La or Zr had a calculated κ of 1.6 to 1.8 times the measured one, though two of LaLuO₃ had a third too little. So a rise in κ that comes from adding either may not be real.", "atoms_in_the_cell": {"Al": 10, "Hf": 14, "La": 14, "O": 64}, "density_g_per_cm3": 6.763, "youngs_modulus_gpa": 122.101, "mean_coordination": 6.105, "mean_bond_length_angstrom": 2.21, "formation_energy_ev_per_atom": -3.611, "bulk_modulus_gpa": 116.731, "shear_modulus_gpa": 46.053, "failures": [], "structure_from_the_learned_potential": {"cubic_cell_side_angstrom": 11.251, "positions_angstrom": {"Al": [[0.106, 0.781, 9.128], [2.031, 2.838, 3.961], [5.691, 10.485, 3.179], [4.547, 7.755, 2.157], [7.785, 9.64, 7.575], [5.127, 2.075, 4.756], [8.372, 0.932, 8.106], [7.695, 7.818, 1.232], [10.96, 3.498, 1.76], [7.928, 6.72, 9.625]], "Hf": [[4.996, 10.935, 6.665], [2.379, 5.646, 2.144], [0.592, 4.816, 5.438], [8.032, 1.276, 2.794], [4.979, 7.705, 8.393], [11.206, 0.519, 1.599], [3.932, 1.842, 8.823], [9.809, 5.831, 2.978], [7.954, 3.834, 5.332], [9.663, 3.818, 8.057], [1.818, 6.241, 8.001], [4.643, 4.738, 6.897], [1.112, 8.644, 1.776], [1.387, 3.255, 10.481]], "La": [[4.806, 2.037, 1.187], [2.571, 9.634, 10.062], [9.622, 6.94, 7.017], [4.633, 4.995, 10.488], [5.897, 4.9, 2.754], [10.675, 1.429, 5.225], [2.627, 10.93, 3.808], [1.023, 9.317, 6.817], [9.389, 9.437, 3.895], [10.969, 6.124, 10.789], [9.858, 9.434, 10.468], [6.273, 10.559, 10.758], [8.326, 3.071, 11.097], [3.48, 7.612, 5.159]], "O": [[2.733, 4.93, 6.487], [5.218, 6.615, 6.499], [9.013, 9.182, 6.307], [3.851, 5.967, 8.556], [2.878, 8.189, 8.087], [3.842, 4.514, 1.478], [3.641, 2.234, 3.771], [3.375, 2.938, 10.555], [6.003, 9.197, 7.388], [10.681, 0.388, 10.796], [5.19, 0.212, 4.597], [1.242, 2.863, 5.525], [7.213, 0.141, 6.99], [8.058, 4.907, 3.706], [9.949, 3.558, 6.015], [0.78, 2.263, 0.871], [4.938, 3.593, 8.487], [1.965, 8.693, 3.601], [10.166, 1.215, 7.825], [9.857, 0.305, 3.215], [5.25, 1.29, 10.176], [4.542, 1.69, 6.592], [7.855, 9.446, 0.631], [6.224, 2.367, 3.208], [3.01, 7.541, 1.246], [4.837, 8.974, 3.379], [3.383, 9.918, 5.882], [1.679, 1.677, 9.125], [8.275, 10.71, 9.113], [8.125, 2.566, 8.693], [10.603, 9.643, 1.707], [2.081, 4.649, 3.833], [1.302, 6.96, 6.052], [10.69, 3.35, 9.795], [10.328, 6.22, 4.871], [1.75, 10.631, 1.465], [0.124, 4.995, 7.444], [8.641, 7.084, 11.185], [7.425, 10.63, 3.265], [6.239, 6.462, 9.448], [10.904, 4.074, 3.456], [4.736, 8.815, 10.068], [0.315, 6.77, 2.182], [1.092, 4.615, 0.95], [7.246, 1.282, 0.897], [8.269, 8.149, 8.641], [8.62, 7.489, 2.702], [0.624, 10.369, 8.806], [6.046, 7.179, 1.441], [8.33, 1.965, 4.733], [0.801, 8.343, 11.015], [8.134, 4.957, 6.961], [4.953, 11.032, 1.672], [9.125, 5.464, 9.227], [3.922, 11.088, 8.389], [5.793, 3.769, 5.372], [4.125, 6.407, 3.276], [6.362, 4.03, 0.607], [9.736, 4.748, 1.172], [1.074, 1.479, 3.26], [0.153, 7.427, 8.526], [1.68, 5.157, 9.75], [9.641, 2.203, 1.708], [0.459, 10.575, 5.096]]}}, "structure_relaxed_by_dft": {"cubic_cell_side_angstrom": 11.21, "positions_angstrom": {"Al": [[0.01, 0.99, 9.146], [2.019, 2.843, 3.942], [5.665, 10.431, 3.166], [4.541, 7.723, 2.154], [7.739, 9.561, 7.541], [5.095, 2.088, 4.744], [8.316, 0.907, 7.983], [7.686, 7.782, 1.199], [10.947, 3.451, 1.759], [7.929, 6.633, 9.571]], "Hf": [[4.994, 10.896, 6.622], [2.394, 5.626, 2.142], [0.586, 4.794, 5.427], [7.998, 1.263, 2.816], [4.892, 7.722, 8.42], [11.13, 0.495, 1.593], [3.926, 1.843, 8.773], [9.783, 5.781, 2.95], [7.897, 3.811, 5.338], [9.653, 3.766, 7.989], [1.771, 6.28, 8.003], [4.59, 4.765, 6.89], [1.131, 8.61, 1.742], [1.434, 3.242, 10.452]], "La": [[4.795, 2.027, 1.2], [2.551, 9.812, 10.094], [9.632, 6.924, 6.961], [4.684, 5.001, 10.48], [5.912, 4.906, 2.741], [10.643, 1.42, 5.192], [2.636, 10.891, 3.777], [1.03, 9.403, 6.879], [9.359, 9.369, 3.891], [10.958, 6.159, 10.802], [9.867, 9.415, 10.352], [6.273, 10.512, 10.713], [8.326, 2.99, 11.031], [3.415, 7.577, 5.155]], "O": [[2.681, 5.01, 6.453], [5.168, 6.63, 6.512], [8.96, 9.142, 6.26], [3.792, 5.959, 8.565], [2.829, 8.192, 8.106], [3.855, 4.474, 1.497], [3.623, 2.234, 3.744], [3.398, 2.961, 10.526], [5.965, 9.154, 7.413], [10.516, 0.426, 10.799], [5.148, 0.224, 4.56], [1.263, 2.852, 5.523], [7.138, 0.111, 6.905], [8.058, 4.855, 3.702], [9.914, 3.57, 5.956], [0.766, 2.229, 0.837], [4.924, 3.608, 8.459], [1.997, 8.655, 3.549], [10.093, 1.168, 7.678], [9.805, 0.28, 3.216], [5.211, 1.262, 10.154], [4.531, 1.7, 6.556], [7.85, 9.41, 0.617], [6.206, 2.378, 3.218], [3.016, 7.474, 1.237], [4.827, 8.924, 3.392], [3.373, 9.868, 5.857], [1.774, 1.612, 9.125], [8.222, 10.655, 9.019], [8.084, 2.529, 8.613], [10.583, 9.596, 1.706], [2.082, 4.658, 3.841], [1.203, 7.033, 6.096], [10.762, 2.923, 9.568], [10.323, 6.216, 4.81], [1.758, 10.6, 1.386], [0.098, 4.994, 7.427], [8.641, 7.046, 11.123], [7.389, 10.573, 3.263], [6.219, 6.478, 9.413], [10.897, 4.035, 3.448], [4.666, 8.823, 10.096], [0.322, 6.735, 2.128], [1.125, 4.567, 0.941], [7.213, 1.261, 0.918], [8.273, 8.076, 8.594], [8.596, 7.43, 2.672], [0.532, 10.457, 8.855], [6.036, 7.14, 1.423], [8.276, 1.934, 4.77], [0.861, 8.348, 10.949], [8.123, 4.961, 6.948], [4.901, 10.969, 1.669], [9.104, 5.296, 9.285], [3.921, 11.047, 8.336], [5.742, 3.798, 5.357], [4.125, 6.377, 3.28], [6.399, 4.013, 0.597], [9.734, 4.685, 1.141], [1.064, 1.49, 3.228], [0.082, 7.426, 8.568], [1.57, 5.115, 9.684], [9.603, 2.187, 1.747], [0.479, 10.529, 5.058]]}}, "run_times": ["melt and quench on the learned potential PET-MAD-S 1.6 (with VASP's single points, to correct its pressure), 6 runs (102 atoms): 4,967 to 7,287 s each on 4 vCPUs (AMD EPYC, Intel Xeon).", "r²SCAN+rVV10 relaxation in VASP, 6 runs (102 atoms): 626 to 1,344 s each on 16 vCPUs (AMD EPYC, Intel Xeon).", "r²SCAN response to a field in VASP, 4 runs (102 atoms): 2,792 to 3,527 s each on 16 vCPUs (AMD EPYC).", "r²SCAN+rVV10 force constants in VASP, 4 runs (102 atoms): 794 to 2,473 s each on 16 vCPUs (AMD EPYC).", "r²SCAN+rVV10 elastic constants in VASP, 6 runs (102 atoms): 1,375 to 3,551 s each on 16 vCPUs (AMD EPYC, Intel Xeon).", "HSE06 levels in VASP, 4 runs (102 atoms): 320 to 505 s each on 16 vCPUs (AMD EPYC, Intel Xeon).", "r²SCAN optical spectrum in VASP, 4 runs (102 atoms): 1,114 to 1,956 s each on 16 vCPUs (AMD EPYC)."]}